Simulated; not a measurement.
{"subject": "Segregation of Mo in place of Ni to the Σ5 (310)[001] symmetric tilt boundary of NiAl (CsCl type)", "series": ["Guests in place of Ni at the Σ5 (310)[001] symmetric tilt boundary of NiAl (CsCl type), in which the guest changes", "Mo in place of Ni at the grain boundaries of NiAl (CsCl type), in which the boundary changes"], "method": "Plane-wave PAW r²SCAN, at a cutoff of 480 eV, with no spin–orbit coupling, zero-point energy or entropy. The periodic cell has 168 sites and one guest for every 0.78 nm² of the boundary, 8.6 Å from its images. Its size is fixed, and its second boundary, whose atoms are held, is 13.1 Å away. The learned potential PET-MAD proposed forms at the boundary from 33 starts. r²SCAN relaxed 4 of those forms, mostly the likeliest to be lowest. The perfect crystal, in a cell of 128 sites, was searched likewise. Throughout, the perfect crystal included, the guest replaces one Ni atom. It may prefer another sort of site, which isn't compared here. A guest beside a vacancy wasn't tried, and a large one may lie lower there. Relaxations ran to 0.015 eV/Å, looser than the program's default, on 5 k-points with a Gaussian smearing of 0.25 eV. Each energy is a single point on 28 k-points, at a smearing of 0.15 eV, with a search for lower electronic states, extrapolated to no smearing. In those the program solves a few k-points and interpolates to the rest, which isn't its default, and the search's trials take a coarser mesh. The other cells' meshes are about as dense. The other methods are such single points on r²SCAN's lowest structures, scaled to their own volume of NiAl: PBEsol (360 eV, lengths × 0.9993) and RPBE (360 eV, lengths × 1.0186). Neighbours are an element's atoms up to 1.25 times as far as its nearest. A Bader charge is left out where the program warned that the basins are ill-defined. A segregation energy is a form's energy less that of the guest's lowest form in the perfect crystal, so a negative one means that the boundary binds it. The perfect crystal's lowest form was also relaxed in r²SCAN in a cell of 432 sites. That changes its lowest energy by -0.12 eV in r²SCAN, and the segregation energies count from there. PBEsol and RPBE take r²SCAN's change. Whether the guest would dissolve or precipitate isn't tested.", "known_errors": "In our tests on 6 cases in conducting compounds, twice the area moved the lowest segregation energy by 0.03 eV on average (3% of the mean size, and at most 0.05 eV), and the change in the work of separation by 0.02 eV on average (2% of the mean size, and at most 0.03 eV). Harder searches on other potentials found a form over 0.05 eV lower, in the bulk or at the boundary, in 1 of 20 random cases, and on the faces in 1 of 20. The wider cells were of NiAl, RuAl and TiN, the searches were in those, ZrN and TaN, and neither had a silicide or an antisite. ", "lab_check": "Too few measurements could be compared to pass or fail our segregation energies in conducting compounds. Against the only one, a loosely measured free energy in NiAl, r²SCAN bound the guest too strongly, by 438% of the measured size.", "clean_boundary": {"method": "r²SCAN", "crystal": "CsCl type", "sigma": 5, "disorientation_deg": 36.87, "energy_J_m2": 1.22, "excess_volume_A": 0.39, "work_of_separation_J_m2": 3.52, "roomiest_hole_radius_A": 2.18, "roomiest_hole_radius_in_the_bulk_A": 1.6, "repeat_in_coincidence_cells": 1, "found_by": "A search of 664 trials on interatomic potentials, ranked by the learned PET-MAD, varied the grains' slide, the boundary's number of atoms and its repeat, at the crystal's composition. r²SCAN relaxed the lowest candidates, and this is the lowest of those that ended soundly, or the simplest that ties with it."}, "in_the_perfect_crystal": [{"form": "in place of Ni", "r²SCAN": {"site_without_the_guest": {"neighbours": "8 Al at a mean 2.48 Å and 6 Ni at a mean 2.86 Å", "Voronoi_volume_A3": 11.7}, "guest_to_neighbours_A": {"Al": [2.54, 2.55, 2.55, 2.55, 2.55, 2.55, 2.55, 2.55], "Ni": [2.9, 2.9, 2.9, 2.9, 2.9, 2.9]}, "guest_Voronoi_volume_A3": 12.6, "largest_move_of_the_host_A": 0.07, "guest_Bader_charge_e": -2.76, "guest_Hirshfeld_moment_muB": 0.0}, "PBEsol": {"guest_Hirshfeld_moment_muB": 0.0}, "RPBE": {"guest_Hirshfeld_moment_muB": 0.0}}], "at_the_boundary": [{"form": "in place of Ni, on the plane (the roomiest site)", "such_places_per_nm2": 3.86, "r²SCAN": {"site_without_the_guest": {"neighbours": "8 Al at a mean 2.55 Å and 6 Ni at a mean 3.01 Å", "Voronoi_volume_A3": 13.4}, "guest_to_neighbours_A": {"Al": [2.62, 2.62, 2.62, 2.62, 2.71, 2.71, 2.71, 2.71], "Ni": [2.83, 2.83, 2.94, 2.94, 3.12, 3.12]}, "guest_Voronoi_volume_A3": 14.4, "largest_move_of_the_host_A": 0.17, "guest_Hirshfeld_moment_muB": 0.0, "segregation_energy_eV": -1.14}, "PBEsol": {"guest_Hirshfeld_moment_muB": 0.0}, "RPBE": {"guest_Hirshfeld_moment_muB": 0.0}}, {"form": "in place of Ni, 2.0 Å from the plane", "such_places_per_nm2": 7.71, "r²SCAN": {"site_without_the_guest": {"neighbours": "8 Al at a mean 2.51 Å and 5 Ni at a mean 2.86 Å", "Voronoi_volume_A3": 12.3}, "guest_to_neighbours_A": {"Al": [2.52, 2.52, 2.62, 2.62, 2.62, 2.62, 2.67, 2.67], "Ni": [2.84, 2.94, 2.95, 2.99, 3.09]}, "guest_Voronoi_volume_A3": 14.0, "largest_move_of_the_host_A": 0.22, "guest_Hirshfeld_moment_muB": 0.0, "segregation_energy_eV": -0.4}}, {"form": "in place of Ni, 1.2 Å from the plane", "such_places_per_nm2": 7.71, "r²SCAN": {"site_without_the_guest": {"neighbours": "5 Ni at a mean 2.71 Å and 6 Al at a mean 2.48 Å", "Voronoi_volume_A3": 12.6}, "guest_off_that_site_A": 0.43, "guest_to_neighbours_A": {"Ni": [2.3, 2.85], "Al": [2.58, 2.58, 2.69, 2.7, 2.7, 2.7]}, "guest_Voronoi_volume_A3": 14.5, "largest_move_of_the_host_A": 0.35, "guest_Bader_charge_e": -0.99, "guest_Hirshfeld_moment_muB": 0.47, "segregation_energy_eV": -0.29}}, {"form": "in place of Ni, 3.0 Å from the plane (the tightest site)", "such_places_per_nm2": 7.71, "r²SCAN": {"site_without_the_guest": {"neighbours": "8 Al at a mean 2.47 Å and 6 Ni at a mean 2.89 Å", "Voronoi_volume_A3": 11.7}, "guest_to_neighbours_A": {"Al": [2.5, 2.5, 2.53, 2.53, 2.59, 2.59, 2.6, 2.6], "Ni": [2.76, 2.92, 2.92, 2.94, 3.0, 3.04]}, "guest_Voronoi_volume_A3": 12.8, "largest_move_of_the_host_A": 0.17, "guest_Bader_charge_e": -2.84, "guest_Hirshfeld_moment_muB": 0.0, "segregation_energy_eV": -0.06}}], "lowest_form": {"segregation_energy_eV": {"r²SCAN": -1.14, "PBEsol": -1.05, "RPBE": -0.9}, "agreement": "The methods agree on the sign. In r²SCAN, PBEsol and RPBE the boundary binds the guest. They span 0.24 eV, or 21% of the largest."}, "cohesion": {"method": "The cell is parted at the weakest cut that was found for the clean boundary (others may be as weak) by 13 Å of vacuum, with a dipole correction, and relaxed. The change in the work of separation is the guest's energy on the faces less that in its lowest form at the boundary (Rice and Wang's measure), so a positive one strengthens it and a negative one embrittles it. This is ideal brittle parting, with no plasticity, and it matters only as far as the guest gathers there. r²SCAN relaxed 4 of the potential's forms on the faces.", "lab_check": "Too few measurements could be compared to pass or fail our changes to cohesion in conducting compounds. r²SCAN had the right sign for 0 of 2 guests that mechanical tests find to strengthen NiAl's boundaries, or for 2 of 2 with the guest left where the cut finds it. No other compound was checked.", "doubts": ["Some of these results are doubtful; see the notes after them."], "with_the_guest_in_its_lowest_form_on_or_just_under_either_face": {"form": "in place of Ni, 1.5 Å beneath the outermost plane of a face that ends in Al and Ni", "r²SCAN": {"site_without_the_guest": {"neighbours": "8 Al at a mean 2.50 Å and 5 Ni at a mean 2.90 Å", "Voronoi_volume_A3": 12.4}, "guest_to_neighbours_A": {"Al": [2.52, 2.52, 2.56, 2.56, 2.61, 2.61, 2.64, 2.64], "Ni": [2.9, 2.95, 2.95, 2.95, 3.07]}, "guest_Voronoi_volume_A3": 13.8, "largest_move_of_the_host_A": 0.15, "guest_Bader_charge_e": -2.62, "guest_Hirshfeld_moment_muB": 0.0, "change_in_work_function_eV": -0.03, "segregation_energy_eV": -0.68}, "PBEsol": {"guest_Hirshfeld_moment_muB": 0.0}, "RPBE": {"guest_Hirshfeld_moment_muB": 0.0}, "change_in_work_of_separation_eV_per_guest": {"r²SCAN": 0.46, "PBEsol": 0.42, "RPBE": 0.35}, "at_this_coverage": {"r²SCAN": {"J_m2": 0.09, "percent_of_the_clean_work": 2.7}}, "agreement": "The methods agree on the sign. In r²SCAN, PBEsol and RPBE it raises the work of separation of the boundary. They span 0.11 eV, or 24% of the largest."}, "with_the_guest_left_where_that_cut_finds_it": {"form": "in place of Ni, 1.5 Å beneath the outermost plane of a face that ends in Ni, though open to the vacuum", "r²SCAN": {"site_without_the_guest": {"neighbours": "6 Al at a mean 2.41 Å and 4 Ni at a mean 2.81 Å"}, "guest_off_that_site_A": 0.33, "guest_to_neighbours_A": {"Al": [2.53, 2.53, 2.56, 2.56, 2.62, 2.62], "Ni": [2.92, 2.92, 2.93, 3.0]}, "largest_move_of_the_host_A": 0.19, "guest_Bader_charge_e": -1.75, "guest_Hirshfeld_moment_muB": 0.65, "change_in_work_function_eV": 0.01, "segregation_energy_eV": 0.1}, "PBEsol": {"guest_Hirshfeld_moment_muB": 0.0}, "RPBE": {"guest_Hirshfeld_moment_muB": 0.0}, "change_in_work_of_separation_eV_per_guest": {"r²SCAN": 1.24, "PBEsol": 1.21, "RPBE": 1.09}, "at_this_coverage": {"r²SCAN": {"J_m2": 0.26, "percent_of_the_clean_work": 7.3}}, "agreement": "The methods agree on the sign. In r²SCAN, PBEsol and RPBE it raises the work of this parting, which isn't the easiest. They span 0.15 eV, or 12% of the largest."}, "notes_on_the_results": {"doubts": ["In r²SCAN, on the faces, the cell without the guest is magnetic, which may be an artefact."]}}, "structure": {"about": "The lowest form at the boundary, relaxed in r²SCAN, in Å, from the guest outwards. The boundary is normal to z.", "cell": [[8.591, 0.0, 0.0], [0.0, 9.056, 0.0], [0.0, 0.0, 26.144]], "atoms": "Mo 0.00 0.00 0.00; Al 1.50 0.78 -2.00; Al -1.51 0.77 -2.00; Al -1.50 0.78 2.00; Al 1.50 0.77 2.00; Al 1.44 -1.91 -1.28; Al -1.44 -1.91 1.28; Al -1.44 -1.91 -1.28; Al 1.44 -1.91 1.28; Ni 0.00 2.56 -1.19; Ni 0.00 2.57 1.19; Ni 2.94 -0.16 0.00; Ni -2.94 -0.16 0.00; Ni 0.00 -0.98 -2.96; Ni 0.00 -0.98 2.96; Ni 2.88 2.62 -1.18; Ni -2.88 2.62 -1.18; Ni 2.88 2.62 1.18; Ni -2.88 2.62 1.18; Ni 0.00 1.69 -3.80; Ni 0.00 1.69 3.80; Ni 2.89 -1.03 -3.03; Ni 2.89 -1.03 3.03; Ni -2.89 -1.03 -3.03; Ni -2.89 -1.03 3.03; Ni 0.00 -3.83 -2.00; Ni 0.00 -3.83 2.00; Al -1.41 4.39 0.00; Al 1.41 4.39 0.00; Al 4.29 0.76 -1.92; Al 4.30 0.76 1.92; Al 1.44 3.49 -2.92; Al -1.44 3.49 -2.92; Al -1.44 3.49 2.92; Al 1.44 3.49 2.92; Al 4.30 -1.92 -1.28; Al -4.30 -1.92 1.28; Al 1.43 -0.11 -4.76; Al 1.43 -0.11 4.76; Al -1.43 -0.11 -4.76; Al -1.43 -0.11 4.76; Al 1.42 -2.85 -3.85; Al 1.42 -2.85 3.85; Al -1.43 -2.85 -3.85; Al -1.43 -2.85 3.85; Ni 2.88 1.68 -3.79; Ni 2.89 1.68 3.79; Ni -2.89 1.68 3.79; Ni -2.89 1.68 -3.79; Ni 2.84 -3.79 -1.98; Ni -2.84 -3.79 1.99; Ni -2.85 -3.79 -1.99; Ni 2.85 -3.79 1.99; Ni 0.00 -1.92 -5.66; Ni 0.00 -1.92 5.66; Al 4.30 4.43 0.00; Al 4.29 3.51 -2.91; Al 4.30 3.51 2.92; Al 1.43 2.57 -5.62; Al 1.43 2.57 5.62; Al -1.44 2.57 -5.62; Al -1.44 2.57 5.62; Al 4.29 -0.11 -4.78; Al 4.29 -0.11 4.78; Ni 0.00 4.38 -4.73; Ni 0.00 4.38 4.73; Al 4.29 -2.87 -3.86; Al 4.30 -2.87 3.86; Ni 0.00 0.78 -6.56; Ni 0.00 0.78 6.56; Ni 2.86 -1.93 -5.69; Ni 2.86 -1.93 5.69; Ni -2.86 -1.93 5.69; Ni -2.87 -1.93 -5.69; Ni 2.86 4.39 -4.74; Ni -2.86 4.39 -4.74; Ni 2.86 4.39 4.74; Ni -2.86 4.39 4.74; Ni 2.86 0.78 -6.56; Ni 2.86 0.78 6.57; Ni -2.86 0.78 6.56; Ni -2.86 0.78 -6.56; Al 4.29 2.58 -5.63; Al 4.29 2.58 5.63; Al 1.42 -3.75 -6.54; Al 1.42 -3.75 6.54; Al -1.43 -3.75 -6.54; Al -1.43 -3.75 6.54; Al 1.43 -1.01 7.49; Al 1.43 -1.01 -7.49; Al -1.43 -1.01 -7.49; Al -1.43 -1.01 7.49; Ni 0.00 3.48 7.41; Ni 0.00 3.48 -7.41; Al 1.43 1.68 8.35; Al 1.43 1.67 -8.35; Al -1.43 1.68 8.35; Al -1.43 1.67 -8.35; Al 4.29 -3.75 -6.55; Al 4.29 -3.75 6.55; Ni 2.86 3.49 7.42; Ni 2.86 3.49 -7.42; Ni -2.86 3.49 7.42; Ni -2.86 3.49 -7.42; Al 4.29 -1.01 -7.49; Al 4.29 -1.01 7.49; Ni 0.00 -2.84 8.36; Ni 0.00 -2.84 -8.36; Ni 2.86 -2.83 8.35; Ni 2.86 -2.83 -8.35; Ni -2.86 -2.83 8.35; Ni -2.86 -2.83 -8.35; Ni 0.00 -0.10 9.34; Ni 0.00 -0.10 -9.34; Al 4.29 1.68 -8.35; Al 4.29 1.68 8.35; Ni 2.86 -0.10 9.34; Ni 2.86 -0.10 -9.34; Ni -2.87 -0.10 9.34; Ni -2.87 -0.10 -9.34; Al 1.43 4.41 9.23; Al 1.43 4.41 -9.23; Al -1.43 4.41 9.23; Al -1.43 4.41 -9.23; Ni 0.00 2.55 10.11; Ni 0.00 2.55 -10.11; Al 1.43 -1.93 10.16; Al 1.43 -1.93 -10.16; Al -1.44 -1.93 10.16; Al -1.43 -1.93 -10.16; Ni 2.86 2.56 10.11; Ni 2.86 2.55 -10.11; Ni -2.87 2.56 10.11; Ni -2.87 2.55 -10.11; Al 4.29 4.41 9.23; Al 4.29 4.41 -9.23; Al 4.29 -1.93 10.16; Al 4.29 -1.93 -10.16; Al 1.43 0.79 11.22; Al 1.43 0.79 -11.22; Al -1.44 0.79 11.22; Al -1.44 0.79 -11.22; Ni 0.00 -3.70 11.07; Ni 0.00 -3.70 -11.07; Ni 0.00 -1.07 11.89; Ni 0.00 -1.07 -11.89; Ni 2.86 -3.70 11.07; Ni 2.86 -3.70 -11.07; Ni -2.87 -3.70 11.07; Ni -2.87 -3.70 -11.07; Al 4.29 0.79 11.22; Al 4.29 0.79 -11.22; Ni 2.86 -1.07 11.89; Ni 2.86 -1.07 -11.89; Ni -2.87 -1.07 11.89; Ni -2.87 -1.07 -11.89; Al 1.43 3.50 11.80; Al 1.43 3.50 -11.80; Al -1.44 3.50 11.80; Al -1.44 3.50 -11.80; Al 4.29 3.50 11.80; Al 4.29 3.50 -11.80; Ni 0.00 1.80 13.07; Al 1.43 -2.87 13.07; Al -1.44 -2.87 13.07; Ni 2.86 1.80 13.07; Ni -2.87 1.80 13.07; Al 4.29 -2.87 13.07"}, "run_times": ["relaxations with the learned potential PET-MAD, which propose the guest's sites, 3 runs (128 to 168 atoms): 45 to 151 s each on 16 vCPUs (AMD EPYC, Intel Xeon).", "r²SCAN relaxation, 9 runs (128 to 168 atoms): 86 to 467 s each on 8 vCPUs (AMD EPYC, Intel Xeon).", "r²SCAN single point, with a search for lower electronic states, in the DFT code, 7 runs (128 to 168 atoms): 30 to 90 s each on one H200.", "r²SCAN single point, with a search for lower electronic states, in the DFT code, 7 runs (128 to 432 atoms): 40 to 182 s each on one H100.", "PBEsol stresses of the perfect crystal, for its lattice, in the DFT code (2 atoms): 5 s on 16 vCPUs (AMD EPYC).", "PBEsol single point, with a search for lower electronic states, in the DFT code, 6 runs (128 to 168 atoms): 20 to 43 s each on one H200.", "PBEsol single point, with a search for lower electronic states, in the DFT code (128 atoms): 56 s on 16 vCPUs (AMD EPYC).", "RPBE stresses of the perfect crystal, for its lattice, in the DFT code (2 atoms): 7 s on 16 vCPUs (AMD EPYC).", "RPBE single point, with a search for lower electronic states, in the DFT code, 6 runs (128 to 168 atoms): 21 to 38 s each on one H200.", "RPBE single point, with a search for lower electronic states, in the DFT code (128 atoms): 88 s on 16 vCPUs (AMD EPYC).", "r²SCAN relaxation, 4 runs (168 atoms): 23 to 36 s each on one H200.", "r²SCAN relaxation, 3 runs (168 to 432 atoms): 15 to 31 s each on one H100."]}